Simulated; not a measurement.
{"formula": "CaSiTeO6", "space_group": "P312", "property": "lattice thermal conductivity", "of": {"temperature_K": 300}, "method": {"name": "the phonons' Boltzmann equation with three-phonon, four-phonon and isotope scattering, and wave-like tunnelling between branches, on forces from r²SCAN", "program": "The DFT code, phono3py 4.13 and FourPhonon 1.3, with our own scripts for the force constants", "known_error": "In our test of r²SCAN near 300 K on 44 crystals that are bonded in three dimensions, it lay typically 13% above single crystals' measured values and 50% above polycrystals', and one in ten was off by a factor of 2."}, "notes": ["The conductivity is a mean over directions, for the perfect lattice as it is at 0 K, whether or not that survives to this temperature.", "The force constants were fitted to the forces in 158 randomly displaced supercells, with Born charges found by perturbation theory with r²SCAN.", "The strongest bonds set the cubic forces' share, which says little of a loosely held atom.", "The carriers' medians are weighted by the heat that each mode carries, and that of the free path needn't be the product of the other two. These medians follow whichever modes still carry the heat, so more scattering can raise them.", "The carriers' speed along a direction is only its part that way, and the figures that name no direction are of the mean.", "Branches are counted from the lowest at each wavevector.", "The phonons' mesh has 1,089 wavevectors, and a listed mode's share of the heat is that of all its equivalent wavevectors together. The modes nearest Γ also stand for the longer waves that the mesh misses, so their shares, and those of the lowest frequencies, depend on the mesh.", "Tunnelling between branches is in the conductivity, and is left out of the shares of the heat and of the medians.", "The grains' walls are taken to scatter every phonon. The values by axis within one grain include tunnelling.", "The crystal is taken as perfectly ordered, and any mixing of its elements on one kind of site, as in a solid solution, would usually lower the conductivity, and greatly if their masses differ widely.", "Wavevectors q are in the reciprocal axes of the conventional cell.", "The values leave out spin–orbit coupling.", "The remaining notes are on the crystal's structure and ground state.", "The gap in r²SCAN is typically 20 to 30% too narrow, by our tests."], "values": {"conductivity_W_per_m_K": 14, "conductivity_by_axis_W_per_m_K": {"a": 17, "b": 17, "c": 6.1}, "isotopically_pure_conductivity_W_per_m_K": 14, "conductivity_in_100_nm_grains_W_per_m_K": 8.5, "conductivity_by_axis_within_one_100_nm_grain_W_per_m_K": {"a": 11, "b": 11, "c": 4.1}, "frequency_below_which_heat_is_carried_in_100_nm_grains_cm-1": {"50%": 113, "90%": 245}, "percent_of_heat_by_the_lowest_three_branches_in_100_nm_grains": 82, "lattice_thermal_diffusivity_mm2_per_s": 5.7, "isochoric_heat_capacity_MJ_per_m3_K": 2.37, "heat_carriers": {"median_free_path_nm": 47, "median_speed_km_per_s": 3.8, "median_lifetime_ps": 11, "percent_of_heat_capacity_that_carries_half_the_heat": 1.5}, "heat_carriers_along_the_best_direction": {"median_speed_km_per_s": 3.1, "median_lifetime_ps": 11, "percent_of_heat_capacity_that_carries_half_the_heat": 0.9}, "heat_carriers_along_the_worst_direction": {"median_speed_km_per_s": 2.2, "median_lifetime_ps": 13, "percent_of_heat_capacity_that_carries_half_the_heat": 0.69}, "frequency_below_which_heat_is_carried_cm-1": {"50%": 101, "90%": 186}, "percent_of_heat_by_frequency_cm-1": {"0 to 50": 11, "50 to 100": 39, "100 to 150": 33, "150 to 200": 9, "200 to 250": 3, "250 to 300": 1, "over 300": 5}, "percent_of_heat_by_branch": {"1": 18, "2": 31, "3": 40, "4": 2, "5": 2, "6": 1, "7 to 27": 7}, "modes_that_carry_the_most_heat": [{"branch": 3, "at": "q = (1/11, 0, 0)", "equivalent_wavevectors": 6, "frequency_cm-1": 60, "speed_km_per_s": 8.3, "lifetime_ps": 47, "percent_of_heat": 8.8}, {"branch": 3, "at": "q = (1/11, 0, 1/9)", "equivalent_wavevectors": 12, "frequency_cm-1": 68, "speed_km_per_s": 7.3, "lifetime_ps": 13, "percent_of_heat": 3.4}, {"branch": 3, "at": "q = (1/11, 1/11, 0)", "equivalent_wavevectors": 6, "frequency_cm-1": 102, "speed_km_per_s": 7.9, "lifetime_ps": 21, "percent_of_heat": 2.7}, {"branch": 2, "at": "q = (1/11, 0, 1/9)", "equivalent_wavevectors": 12, "frequency_cm-1": 40, "speed_km_per_s": 3.8, "lifetime_ps": 35, "percent_of_heat": 2.6}, {"branch": 3, "at": "q = (2/11, 0, 1/9)", "equivalent_wavevectors": 12, "frequency_cm-1": 119, "speed_km_per_s": 7.2, "lifetime_ps": 12, "percent_of_heat": 2.4}, {"branch": 1, "at": "q = (1/11, 0, 1/9)", "equivalent_wavevectors": 12, "frequency_cm-1": 39, "speed_km_per_s": 4.1, "lifetime_ps": 28, "percent_of_heat": 2.3}, {"branch": 2, "at": "q = (1/11, 0, 0)", "equivalent_wavevectors": 6, "frequency_cm-1": 34, "speed_km_per_s": 4.7, "lifetime_ps": 36, "percent_of_heat": 2.2}, {"branch": 3, "at": "q = (2/11, −1/11, 1/9)", "equivalent_wavevectors": 6, "frequency_cm-1": 99, "speed_km_per_s": 6.9, "lifetime_ps": 21, "percent_of_heat": 2.0}], "heat_capacity_weighted_anharmonic_linewidth_percent_of_frequency": 0.86, "cubic_forces_at_classical_thermal_displacements_percent_of_harmonic": 11, "four_phonon_percent_of_heat_carrying_phonons_scattering": 3, "tunnelling_percent_of_conductivity": 1}, "structure": {"cell": {"a": 4.921, "c": 5.077}, "sites": [["Ca", "1a", 0, 0, 0], ["Si", "1d", "1/3", "2/3", 0.5], ["Te", "1f", "2/3", "1/3", 0.5], ["O", "6l", 0.019, 0.3848, 0.7034]], "relaxed_in": "r²SCAN", "starting_structure": "a calculated one, made by putting other elements into a structure from the Materials Project or the Crystallography Open Database and relaxing it with the learned potential PET-OMat"}, "ground_state": {"method": "r²SCAN", "program": "dft", "energy_above_hull_meV_per_atom": 10, "magnetic_order": "none"}, "notes_on_the_results": {"notes": ["The conductivity would be 3% higher without four-phonon scattering, and unchanged in the relaxation-time approximation.", "Our own correction for the longest sound waves, which phono3py's mesh samples poorly, gives 10% of the conductivity.", "By the fitted force constants, the lowest optical mode at Γ is 194 cm⁻¹, moving the atoms mostly perpendicular to c, with 85% of its kinetic energy on Ca; and the lowest mode of the waves that double the cell, at A, is 78 cm⁻¹, moving the atoms mostly perpendicular to c, with 52% of its kinetic energy on Te, 37% on O and 11% on Si. A mode can be low because its atoms are heavy, so these shares needn't show which atom is held most loosely.", "A separate calculation of its harmonic spectrum, by frozen waves, found no imaginary mode at its own wavevectors."]}, "run_times": {"this_property": ["Drawing of randomly displaced supercells: 2 s on 4 vCPUs (Intel Xeon).", "r²SCAN single point, 150 runs: from 7 s (27 atoms, 2×2×2 k-mesh) to 23 s (45 atoms, 9 k-points) on 4 vCPUs, summing to 31 min.", "r²SCAN single point, 12 runs (45 atoms, 12 k-points): 6 to 12 s each on 16 vCPUs (AMD EPYC), summing to 1.7 min.", "r²SCAN DFPT permittivity and Born charges with their ground state (9 atoms, 96 k-points, further k-points of its own for the field's response): 17 s on 4 vCPUs (AMD EPYC).", "phono3py and FourPhonon, phonon Boltzmann transport with three-phonon scattering and randomly sampled four-phonon processes, after a fit of force constants to given forces (9 atoms, 1,089 three-phonon q-points): 3.3 min on 16 vCPUs (Intel Xeon).", "Together these used 3.5 vCPU-hours."]}}